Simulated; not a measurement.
{"formula": "Li2C6H4O8S2·2H2O", "space_group": "P-1", "property": "dielectric response", "method": {"name": "r²SCAN perturbation theory for the field, and r²SCAN+rVV10 finite displacements for the vibrations, at 0 K", "program": "dft"}, "notes": ["Harmonic stretches of bonds to H lie several per cent above the real ones.", "Any group that turns in the real crystal, and would add to the static permittivity, is held here in one orientation.", "The indices and the reflectance, at normal incidence, hold well below the gap and above the vibrations, and the polarisability is by Clausius and Mossotti's relation. A single permittivity is a mean over directions, and the single index and the reflectance follow from the mean electronic permittivity. The principal indices are listed lowest first, and the birefringence is their spread.", "Tensors have x along a and y in the plane of a and b, and a Born tensor is that of the atom at its site's listed position, with a row for each direction of the field. An element's sites are numbered in the structure's order.", "The listed frequencies are harmonic, at Γ and transverse, with each degenerate set given once. Stability away from Γ wasn't calculated.", "The remaining notes are on the crystal's structure and ground state.", "The gap in r²SCAN+rVV10 is typically 20 to 30% too narrow, by our tests."], "values": {"static_permittivity": 4.45, "electronic_permittivity": 2.64, "ionic_permittivity": 1.81, "refractive_index": 1.63, "principal_refractive_indices": [1.487, 1.65, 1.729], "birefringence": 0.242, "reflectance_below_the_gap": 0.057, "electronic_polarisability_Å3_per_formula_unit": 22.7, "static_permittivity_tensor": [[4.18, 0.06, -0.32], [0.06, 4.41, 0.13], [-0.32, 0.13, 4.76]], "electronic_permittivity_tensor": [[2.44, -0.27, -0.19], [-0.27, 2.61, 0.02], [-0.19, 0.02, 2.88]], "born_charges_e": [{"site": "Li", "mean": 1.22, "tensor": [[1.16, 0.03, -0.16], [0.07, 0.99, -0.12], [-0.04, -0.14, 1.52]]}, {"site": "H1", "mean": 0.63, "tensor": [[0.79, -0.3, -0.2], [-0.33, 0.74, 0.19], [-0.14, 0.07, 0.36]]}, {"site": "H2", "mean": 0.68, "tensor": [[0.54, 0.33, -0.07], [0.35, 1.06, -0.06], [0.04, 0.12, 0.43]]}, {"site": "H3", "mean": 0.14, "tensor": [[0.14, 0.04, 0], [0.07, 0.11, 0.01], [-0.01, 0.04, 0.15]]}, {"site": "H4", "mean": 0.75, "tensor": [[0.89, -0.4, 0.17], [-0.56, 0.9, -0.15], [0.34, -0.37, 0.46]]}, {"site": "C1", "mean": -0.13, "tensor": [[-0.06, 0.09, -0.32], [-0.2, -0.09, 0.48], [0.24, -0.34, -0.24]]}, {"site": "C2", "mean": -0.34, "tensor": [[-0.35, -0.05, 0.25], [0.14, -0.23, -0.31], [-0.02, 0.12, -0.43]]}, {"site": "C3", "mean": 0.62, "tensor": [[0.04, 0.08, 0.34], [0.18, 0.33, -1.0], [0.03, -0.65, 1.48]]}, {"site": "O1", "mean": -1.22, "tensor": [[-1.34, 0.07, 0.12], [0.2, -1.4, 0.01], [-0.13, 0.02, -0.93]]}, {"site": "O2", "mean": -1.46, "tensor": [[-1.55, -0.51, 0.6], [-0.3, -1.29, 0.2], [0.48, 0.34, -1.53]]}, {"site": "O3", "mean": -1.33, "tensor": [[-1.3, 0.73, -0.07], [0.59, -1.77, 0.12], [0.04, -0.03, -0.92]]}, {"site": "O4", "mean": -1.54, "tensor": [[-1.5, -0.22, -0.34], [-0.38, -1.35, -0.47], [-0.58, -0.36, -1.79]]}, {"site": "O5", "mean": -1.25, "tensor": [[-0.76, 0.23, -0.14], [0.24, -1.1, 0.73], [-0.1, 0.86, -1.88]]}, {"site": "S", "mean": 3.24, "tensor": [[3.31, -0.12, -0.17], [-0.07, 3.1, 0.36], [-0.13, 0.32, 3.32]]}], "infrared_active_frequencies_cm-1": [117, 139, 161, 185, 216, 240, 274, 292, 333, 359, 373, 379, 416, 459, 483, 498, 538, 564, 624, 674, 690, 750, 835, 877, 894, 1025, 1111, 1140, 1222, 1248, 1316, 1412, 1450, 1556, 1681, 3181, 3194, 3427, 3550], "permittivity_that_each_adds": [0.06, 0.05, 0.05, 0.01, 0.01, 0.21, 0.13, 0.14, 0.05, 0.09, 0.03, 0.11, 0.02, 0.0, 0.18, 0.07, 0.02, 0.01, 0.1, 0.03, 0.02, 0.05, 0.01, 0.05, 0.01, 0.04, 0.01, 0.06, 0.02, 0.04, 0.0, 0.0, 0.03, 0.0, 0.02, 0.03, 0.0, 0.01, 0.01], "other_optical_frequencies_cm-1": [72, 86, 122, 149, 178, 190, 199, 244, 248, 301, 324, 344, 357, 385, 426, 449, 484, 509, 543, 562, 607, 622, 669, 731, 745, 787, 887, 909, 983, 1080, 1157, 1231, 1256, 1317, 1433, 1632, 1642, 1671, 3194, 3194, 3420, 3551], "highest_polar_longitudinal_frequency_cm-1": 3567}, "structure": {"cell": {"a": 4.686, "b": 7.057, "c": 8.341, "alpha": 92.62, "beta": 95.51, "gamma": 101.29}, "sites": [["Li", "2i", 0.1804, 0.3529, 0.4726], ["H", "2i", 0.0032, 0.0753, 0.2818], ["H", "2i", 0.2344, 0.9757, 0.6078], ["H", "2i", 0.3348, 0.8078, 0.9541], ["H", "2i", 0.3718, 0.7324, 0.6853], ["C", "2i", 0.4065, 0.6729, 0.9729], ["C", "2i", 0.4048, 0.5984, 0.1241], ["C", "2i", 0.5022, 0.5744, 0.8471], ["O", "2i", 0.11, 0.8623, 0.6471], ["O", "2i", 0.0796, 0.5903, 0.3586], ["O", "2i", 0.1892, 0.8893, 0.2162], ["O", "2i", 0.4387, 0.2068, 0.5987], ["O", "2i", 0.5074, 0.641, 0.6972], ["S", "2i", 0.298, 0.7291, 0.2853]], "relaxed_in": "r²SCAN+rVV10", "starting_structure": "a measured one from the Crystallography Open Database"}, "ground_state": {"method": "r²SCAN+rVV10", "program": "dft", "energy_above_hull_meV_per_atom": 126, "magnetic_order": "none"}, "notes_on_the_results": {"notes": ["Light that passes straight through the layers has indices of 1.534 and 1.711, which differ by 0.176.", "For a field straight across the layers the static permittivity is 4.43. Of the 1.81 that the ions add to the mean permittivity, 0.21 comes from the vibration at 240 cm⁻¹ (kinetic energy 79% O) and 0.18 from that at 483 cm⁻¹ (51% H, 25% O, 12% Li and 11% C). The polar vibrations' mean frequency, weighted by what each adds and taken over inverse squares, is 326 cm⁻¹. That leaves out those under 139 cm⁻¹, which together add only 0.06.", "The lowest optical vibration's kinetic energy is 68% O and 20% S, and the highest one's 95% H.", "The structure's symmetry forbids piezoelectricity."], "on_the_method": {"known_error": "In our tests against measurements, in r²SCAN, electronic permittivities of main-group and closed-shell compounds were typically 4% too high (65 crystals), and static ones under 20 were 4% off (85, mostly measured at room temperature), but no tested crystal was molecular or hydrogen-bonded."}}, "run_times": {"this_property": ["r²SCAN+rVV10 finite-difference Γ-point phonons with their ground state (28 atoms, 40 k-points): 4.5 min on 16 vCPUs (AMD EPYC).", "r²SCAN DFPT permittivity and Born charges with their ground state (28 atoms, 40 k-points, further k-points of its own for the field's response): 17 s on 16 vCPUs (AMD EPYC).", "Together these used 76 vCPU-minutes."]}}